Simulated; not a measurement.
{"formula": "Rb3Fe2I8", "space_group": "P1", "property": "refractive index and optical absorption", "method": {"name": "r²SCAN+U+rVV10 by independent particles, moved to HSE06's gap, without excitons, local fields, phonons or spin–orbit coupling", "program": "dft", "known_error": "We have no test on magnets, and in our tests on 54 other crystals with direct gaps over 1.2 eV, it missed the refractive index measured below the gap by 3% on average."}, "notes": ["In a magnet one shift for all transitions is crude, and those within an ion's own shell, which colour many such crystals, are missing. If p, d or f levels of I form a band edge, spin–orbit coupling mixes them, which can brighten a weak or forbidden transition, though not one that parity forbids, and can shrink the spread between polarisations.", "The onsets share the error of HSE06's gap. In our tests on 44 magnetic insulators of 3d metals, HSE06 missed the measured gap, mostly an edge of absorption, by 0.7 eV on average, and was usually too wide.", "The remaining notes are on the crystal's structure and ground state.", "In our tests on five chlorides and bromides, the gap in r²SCAN with a U was up to 1.5 eV too narrow.", "r²SCAN+U+rVV10 can choose the wrong magnetic order, or give one to a crystal that really has none.", "With a U, an order of the d orbitals can distort a crystal far more than it really does."], "caution": "Some of these results are doubtful; see the notes after them.", "structure": {"cell": {"a": 8.082, "b": 8.134, "c": 10.903, "alpha": 69.17, "beta": 70.47, "gamma": 60.49}, "sites": [["Rb", "1a", 0, 0, 0], ["Rb", "1a", 0.1323, 0.1648, 0.4206], ["Rb", "1a", 0.3883, 0.4008, 0.7846], ["Fe", "1a", 0.6133, 0.5996, 0.1773], ["Fe", "1a", 0.779, 0.7871, 0.6166], ["I", "1a", 0.4059, 0.8669, 0.7018], ["I", "1a", 0.4275, 0.968, 0.097], ["I", "1a", 0.4956, 0.4182, 0.1016], ["I", "1a", 0.5719, 0.5099, 0.4297], ["I", "1a", 0.8446, 0.9813, 0.732], ["I", "1a", 0.9064, 0.8865, 0.3562], ["I", "1a", 0.9776, 0.499, 0.0827], ["I", "1a", 0.9871, 0.4098, 0.6987]], "relaxed_in": "r²SCAN+U+rVV10 (U = 2.5 eV on Fe)", "starting_structure": "a calculated one from the Alexandria database"}, "values": {"refractive_index_at_long_wavelengths": 1.94, "electronic_permittivity": 3.78, "refractive_index_at_589_nm": 2.15, "refractive_index_at_589_nm_by_polarisation": {"at 55° from b": 2.09, "at 27° from a": 2.16, "at 44° from c": 2.21}, "birefringence_at_long_wavelengths": 0.024, "birefringence_at_589_nm": 0.122, "abbe_number": null, "onset_of_direct_absorption_at_1_per_μm_eV": 1.81, "onset_above_band_gap_eV": 0.43, "onset_of_direct_absorption_at_10_per_μm_eV": 2.54, "direct_absorption_at_589_nm_per_μm": 2.1, "efficiency_of_an_ideal_solar_cell_0.5_μm_thick_by_direct_absorption_percent": 21.0}, "ground_state": {"method": "r²SCAN+U+rVV10", "program": "dft", "energy_above_hull_meV_per_atom": 46, "magnetic_order": "antiferromagnetic"}, "notes_on_the_results": {"notes": ["Every transition is moved up by 0.62 eV, which makes the least direct gap 1.39 eV, as in HSE06. That is also its band gap.", "The transition across r²SCAN+U+rVV10's least direct gap is forbidden or nearly so: its Kane energy 2|p|²/m is under 0.01 eV. No transition at that point up to 3.0 eV higher has a mean Kane energy of 1 eV.", "Direct absorption that is under 1 per μm, but can still matter in a thick piece, begins at the least direct gap of 1.39 eV.", "Some polarisation reaches 1 per μm at 1.64 eV, and at 1.92 eV all of them do, a spread of 0.28 eV. The first polarisation lies at 35° from c and the last at 14° from a, 80° apart. In between, the strongest absorption falls back to 0.76 per μm, at 1.74 eV.", "Up to 8 eV, the mean ε₂, smoothed by 0.1 eV, has peaks of 1.8 at 2.9 eV and 1.4 at 4.2 eV.", "Light of 589 nm lies above the direct gap, so the index there is the real part of a complex one, which we haven't tested and which can change fast with the wavelength. The mean index rises by 0.0844 from 656 to 486 nm, for an Abbe number of 13.7, which doesn't count, since the crystal absorbs at or near those wavelengths.", "Sunlight (AM1.5G) offers 33.4 mA/cm² above the band gap of 1.39 eV, of which a film 500 nm thick on a mirror, with no reflection at its front, absorbs 21.1. With only the radiative loss of a perfect absorber with that gap, a film's efficiency would be 21.0%.", "The remaining notes are on the crystal's structure and ground state.", "The crystal's relaxation began in space group R-3m with 13 atoms in the primitive cell, and didn't keep that symmetry."]}, "run_times": {"this_property": ["HSE06 single point with band energies (26 atoms, 4 k-points, bands at 8 k-points, spin-polarised): 4.4 min on 32 vCPUs (Intel Xeon).", "r²SCAN+U+rVV10 single point with independent-particle optics (26 atoms, 40 k-points, 20-point k-mesh for the optics, 402 bands, k·p interpolation between the k-points, spin-polarised): 7.8 min on 16 vCPUs (Intel Xeon).", "r²SCAN+U+rVV10 single point with independent-particle optics (26 atoms, 40 k-points, 1 k-point for the optics, 68 empty bands, spin-polarised): 4.5 min on 16 vCPUs (AMD EPYC).", "Together these used 5.6 vCPU-hours."]}}